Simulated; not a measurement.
{"formula": "Mg5ZnGa", "space_group": "P4/mmm", "property": "orbital make-up of the electronic states", "method": {"name": "r²SCAN, with Löwdin's projections of the states", "program": "our DFT code", "known_error": "In our tests on 61 crystals, our DFT code and VASP agreed within 0.05 eV on a centre and 1 point on a share nine times in ten, but another choice of orbitals often changes a share by 10 to 60% of itself, and typically moves a centre by 0.1 eV, or by 0.3 for an early metal's d and 0.7 for a metal's p."}, "notes": ["Our DFT code projects the states on free atoms' orbitals, made orthogonal by Löwdin's method, and our own script averages over energy, so counts and shares are approximate.", "A shell's centre is the mean energy of the middle 80% of its filled states, over all its element's atoms, and its marks are the means around their 10% and 90% points. Its count includes its share of the bonds, so a formally empty shell has one too.", "In our tests against measurement (in arXiv:1505.05245 and arXiv:2007.11150), r²SCAN put the d states of Zn and Cd 1.6 to 3.2 eV too high.", "Energies are from the Fermi level, and states are counted down to −17 eV. A shell may have gaps between its marks, so its centre is a mean and needn't be a level. Weight in a distant band can pull a mark far out, and the centre too.", "Densities of states are of both spins, and are converged to about 5%, except beside narrow peaks and in dips. Those at the Fermi level are averaged over about 0.1 eV, so beside a steep edge they take in its tail."], "caution": "Some of these results are doubtful; see the notes after them.", "structure": {"cell": {"a": 4.466, "c": 7.365}, "sites": [["Mg", "1a", 0, 0, 0], ["Mg", "4i", 0, 0.5, 0.2836], ["Zn", "1d", 0.5, 0.5, 0.5], ["Ga", "1c", 0.5, 0.5, 0]], "relaxed_in": "r²SCAN", "starting_structure": "a calculated one from the Alexandria database"}, "values": {"filled_shells": {"Zn 3d": {"electrons_per_atom": 10.0, "centre_eV": -7.63, "lower_mark_eV": -7.7, "upper_mark_eV": -7.5}, "Ga 4s": {"electrons_per_atom": 1.8, "centre_eV": -6.01, "lower_mark_eV": -8.0, "upper_mark_eV": -2.2}, "Ga 4p": {"electrons_per_atom": 3.6, "centre_eV": -2.48, "lower_mark_eV": -5.2, "upper_mark_eV": -0.5}}, "states_at_the_fermi_level_per_eV_per_atom": 0.35, "mean_states_per_eV_per_atom_in_ranges_from_the_fermi_level": {"−1.5 to 0 eV": 0.39, "−0.3 to 0 eV": 0.38, "0 to 0.3 eV": 0.32, "0 to 1.5 eV": 0.36}, "shares_at_the_fermi_level_percent": {"Ga 4p": 22, "Ga 4s": 3, "the rest": 75}, "states_at_the_fermi_level_per_eV_per_atom_of_its_element": {"Zn 3d": 0.003, "Ga 4s": 0.065, "Ga 4p": 0.55}}, "ground_state": {"method": "r²SCAN", "program": "our DFT code", "energy_above_hull_meV_per_atom": 101, "magnetic_order": "none"}, "notes_on_the_results": {"notes": ["Within 1.5 eV of the Fermi level the density of states, per eV and atom and averaged over about 0.1 eV, is highest (0.44) at −1.00 eV. Within 1.5 eV of the Fermi level it is lowest (0.31) at +0.25 eV.", "The rest of the states lies in shells that aren't named, such as most elements' outer s, or in no orbital, as between the atoms. At the Fermi level it is so large that the named shells are a poor description. Most metals' empty p shells aren't projected on, so their neighbours' counts and shares take in part of that weight."]}, "run_times": {"this_property": ["Our DFT code, r²SCAN single point with density of states (7 atoms, 320 k-points, 2,025-point k-mesh for the density of states): 42 s on 4 vCPUs (Intel Xeon)."]}}